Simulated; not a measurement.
{"formula": "InS", "space_group": "C2/m", "property": "one free layer's structure and bands, and the energy to peel it off the crystal", "method": {"name": "r²SCAN+rVV10, with HSE06 for the gap that is marked so", "program": "dft", "known_error": "In our tests its exfoliation energies lay within the wide scatter of measurements for three crystals and 35% under the one measurement for a fourth, the gaps of 11 monolayers were on average a fifth narrower than tunnelling spectra give on a substrate (which itself narrows them), and the ionisation energies of three dichalcogenides were within 0.15 eV of the usual values on a substrate, so that with the narrow gaps their affinities came out 0.4 to 0.6 eV too large, while wide-gap BN's ionisation energy was 1.5 eV too small. Those tests were all without HSE06."}, "notes": ["Energies are for each Å² that the layer has in the crystal.", "Here k is in the reciprocal vectors of the layer's cell.", "The layer's values leave out spin–orbit coupling.", "The shortest contact between the crystal's layers is S–S.", "The layer was relaxed with about 14 Å of vacuum between its images, keeping its symmetry, and wasn't tested for distortions or unstable vibrations. Its cell is converged to about 0.3% by its stress, with any steps made between relaxations in fixed cells.", "The space group and the ground state are the bulk crystal's, as are the sizes of the errors in the later notes, though their warnings about the method hold for the layer too.", "The remaining notes are on the crystal's structure and ground state.", "The gap in r²SCAN+rVV10 is typically 20 to 30% too narrow, by our tests."], "caution": "Some of these results are doubtful; see the notes after them.", "values": {"exfoliation_energy_meV_per_Å2": 25.9, "exfoliation_energy_meV_per_atom": 149, "exfoliation_energy_without_relaxing_the_layer_meV_per_Å2": 35.2, "layer_band_gap_eV": 2.35, "layer_gap_is_direct": false, "layer_least_direct_gap_eV": 2.69, "layer_valence_top_at": "k = (0, 0.5)", "layer_conduction_bottom_at": "Γ", "layer_band_gap_hse06_eV": 2.79, "layer_ionisation_energy_eV": 6.0, "layer_electron_affinity_eV": 3.65, "layer_magnetic_order": "none", "layer_thickness_between_outermost_nuclei_Å": 3.11, "layer_strain_when_freed_percent": {"least": -5.4, "greatest": -1.7}, "layer_spacing_in_the_crystal_Å": 4.09, "shortest_contact_between_layers_Å": 3.41}, "structure": {"free_layer": {"layer_group_in_its_standard_setting": "c2/m11", "cell": {"a": 3.889, "b": 5.819, "gamma": 109.52}, "columns": ["element", "x", "y", "height_Å"], "atoms": [["In", 0.3776, 0.7552, -0.327], ["In", 0.6224, 0.2448, 0.327], ["S", 0.783, 0.5661, -1.556], ["S", 0.217, 0.4339, 1.556]], "relaxed_in": "r²SCAN+rVV10"}, "bulk_crystal": {"cell": {"a": 11.594, "b": 3.958, "c": 4.374, "beta": 110.69}, "sites": [["In", "4i", 0.1166, 0, 0.4802], ["S", "4i", 0.3429, 0, 0.8474]], "relaxed_in": "r²SCAN+rVV10", "starting_structure": "a calculated one from the Alexandria database"}}, "ground_state": {"method": "r²SCAN+rVV10", "program": "dft", "energy_above_hull_meV_per_atom": 11, "magnetic_order": "none"}, "notes_on_the_results": {"notes": ["Where the edges lie is less sure than the gap, since other valleys may come close.", "In HSE06, by the DFT code, at the same positions and without spin–orbit coupling, the layer's gap is 2.79 eV, indirect by 0.34 eV. The crystal's gap in HSE06 is 1.77 eV.", "The remaining notes are on the crystal's structure and ground state.", "The crystal lies 11 meV per atom above another structure of this formula, a measured one (COD 1540925) in space group Pnnm."]}, "run_times": {"this_property": ["r²SCAN+rVV10 single point, 8 runs (4 atoms): from 5 s (252 k-points) to 18 s (36 k-points, cell with vacuum) on 4 vCPUs, summing to 96 s.", "r²SCAN+rVV10 relaxation in a fixed cell, 6 runs (4 atoms, 36 k-points, cell with vacuum): from 38 s (5 steps) to 68 s (6 steps) on 4 vCPUs (AMD EPYC), summing to 4.7 min.", "r²SCAN+rVV10 single point with band energies, 2 runs (4 atoms, 36 k-points, cell with vacuum): 27 s (bands at 34 k-points) and 31 s (bands at 66 k-points) on 4 vCPUs (Intel Xeon).", "HSE06 single point with band energies, 2 runs (4 atoms): 65 s (147 k-points, bands at 7 k-points) and 77 s (36 k-points, bands at 4 k-points, cell with vacuum) on 16 vCPUs.", "Together these used 67 vCPU-minutes."]}}